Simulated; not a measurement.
{"formula": "MnNiP6", "space_group": "C2/m", "property": "magnetic ground state among collinear orders", "method": {"name": "r²SCAN", "program": "dft", "known_error": "On metals of V to Ni other than oxides and halides in our tests, it told rightly whether a magnet has a net moment or is an antiferromagnet in 82 of 96, made strong magnets' net moments 14% too large on average, and gave moments to 13 of 22 that have no magnetic order. Its competing phases and elements may have used any of our builds. Put on one zero, their energies agreed within 0.13 meV per atom in nine of ten, but about one magnetic run in fifty ended in another state."}, "notes": ["The moments are spins alone, and a site's is that within a sphere whose radius is about 0.4 of its atom's shortest bond.", "Moments that are too large can reverse the polarisation's sign, as they do in iron.", "In our tests r²SCAN made most magnetic metals' net moments too large, a few by over half. A weak moment can be several times too large, and even a large one may not be real."], "caution": "Some of these results are doubtful; see the notes after them.", "structure": {"cell": {"a": 10.986, "b": 7.795, "c": 7.808, "beta": 134.45}, "sites": [["Mn", "4e", 0.25, 0.25, 0], ["Ni", "4f", 0.25, 0.25, 0.5], ["P", "4i", 0.149, 0, 0.5047], ["P", "4i", 0.1459, 0, 0.7904], ["P", "8j", 0.002, 0.3561, 0.6503], ["P", "8j", 0.1434, 0.1491, 0.1398]], "relaxed_in": "r²SCAN", "starting_structure": "a calculated one from the Alexandria database"}, "values": {"magnetic_order": "ferromagnetic", "kind_of_order_is_decided_in_this_method": true, "net_moment_μB_per_formula_unit": 0.96, "magnetisation_T": 0.094, "site_moments_μB": {"Mn": 1.2, "Ni": -0.16}, "spin_polarisation_at_fermi_level_percent": -88, "list_of_orders": [{"order": "parallel spins", "energy_meV_per_magnetic_atom": 0}, {"order": "spins opposed in none of the Mn–Mn pairs at 3.90 Å, half at 5.49 Å and none at 5.57 Å", "energy_meV_per_magnetic_atom": 9.9}, {"order": "spins opposed in all of the Mn–Mn pairs at 3.90 Å, all at 5.49 Å and all at 5.57 Å", "energy_meV_per_magnetic_atom": 11.3}, {"order": "spins opposed in none of the Mn–Mn pairs at 3.90 Å, all at 5.49 Å and none at 5.57 Å", "energy_meV_per_magnetic_atom": 15.2}]}, "ground_state": {"method": "r²SCAN", "program": "dft", "energy_above_hull_meV_per_atom": 41}, "notes_on_the_results": {"notes": ["By their coarse meshes of k-points, the list's energies can be several meV off.", "The polarisation is averaged over about 0.1 eV, and is negative since it favours the minority spin.", "This is the lowest state found from 16 collinear starts. The list's distances and energies, per Mn, are from rougher runs with fewer k-points, on the structure relaxed from parallel spins. With the two compared states relaxed and with the full k-points, the best other state (spins opposed in all of the pairs at 3.90 Å, all at 5.49 Å and all at 5.57 Å) lies 7.0 meV per Mn higher. The list leaves out further states, from +26 up."]}}